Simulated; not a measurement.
{"formula": "LaY2Pd4Ga2", "space_group": "C2/m", "property": "relaxed structure and formation energy", "method": {"name": "r²SCAN", "program": "dft", "known_error": "On alloys and other crystals with few anions or none in our tests, it missed measured formation enthalpies by 0.05 eV per atom and volumes by 1.5% on average. Its competing phases and elements may have used any of our builds. Put on one zero, their energies agreed within 0.13 meV per atom in nine of ten, but about one magnetic run in fifty ended in another state."}, "notes": ["A learned potential took the relaxation's first steps, and DFT finished it. No distortion of lower symmetry was looked for, except any that an order of spins or orbitals brings, so the crystal may be unstable against one.", "The hull is built from a list of measured and predicted phases of these elements, in the same method. Most of those were relaxed by a learned potential and then loosely by DFT, which in a few left the potential's cell as it was.", "In our tests the cohesive energies of 22 transition metals missed by 0.4 eV per atom on average, and a compound carries its elements' errors in proportion.", "The states at the Fermi level are averaged over about 0.1 eV.", "A label such as Pd1 counts that element's sites, in the structure's order.", "Our list of phases has no other structure of this formula, so none was compared."], "values": {"formation_energy_eV_per_atom": -0.876, "energy_above_hull_meV_per_atom": 48, "cohesive_energy_eV_per_atom": 4.68, "band_gap_eV": 0.0, "states_at_fermi_level_per_eV_per_atom": 0.64, "unenhanced_sommerfeld_coefficient_mJ_per_K2_per_mol_of_atoms": 1.5, "density_g_per_cm3": 7.81, "volume_Å3_per_atom": 20.84, "magnetic_order": "none", "dimensions_of_bonding": 3, "is_polar": false, "nearest_neighbours_Å": {"Pd–Ga": 2.59, "Y–Pd": 2.84, "La–Pd": 3.05}, "neighbours": {"La": "8 Pd (2 at 3.05, 4 at 3.14 and 2 at 3.38 Å) and 6 Ga (2 at 3.52 and 4 at 3.59 Å)", "Y": "6 Pd at 2.84 to 3.07 Å, 4 Ga (1 at 3.25, 1 at 3.29 and 2 at 3.35 Å) and 1 Y at 3.35 Å", "Pd1": "2 Ga at 2.62 Å, 2 Pd at 2.71 and 2.86 Å, 5 Y (1 at 2.96, 2 at 3.05 and 2 at 3.07 Å) and 1 La at 3.38 Å", "Pd2": "3 Ga (2 at 2.59 and 1 at 2.68 Å), 3 Pd (2 at 2.78 and 1 at 2.86 Å), 1 Y at 2.84 Å and 3 La (1 at 3.05 and 2 at 3.14 Å)", "Ga": "5 Pd (2 at 2.59, 2 at 2.62 and 1 at 2.68 Å), 4 Y (1 at 3.25, 1 at 3.29 and 2 at 3.35 Å) and 3 La (1 at 3.52 and 2 at 3.59 Å) [distorted icosahedron]"}, "lowest_mixture_of_other_formulas": [{"formula": "YPdGa", "space_group": "Pnma", "share_of_atoms": 0.556, "formation_energy_eV_per_atom": -0.944, "structure_is_from": "the Materials Project"}, {"formula": "La3Pd5", "space_group": "Fdd2", "share_of_atoms": 0.198, "formation_energy_eV_per_atom": -0.879, "structure_is_by_analogy": true}, {"formula": "LaPd2Ga", "space_group": "Pnma", "share_of_atoms": 0.148, "formation_energy_eV_per_atom": -0.898, "structure_is_from": "the Materials Project"}, {"formula": "Y3Pd5", "space_group": "Cmcm", "share_of_atoms": 0.099, "formation_energy_eV_per_atom": -0.93, "structure_is_from": "Alexandria"}], "energy_above_that_mixture_meV_per_atom": 48}, "structure": {"cell": {"a": 10.163, "b": 4.353, "c": 8.553, "beta": 97.46}, "sites": [["La", "2a", 0, 0, 0], ["Y", "4i", 0.3767, 0, 0.6122], ["Pd", "4i", 0.0886, 0, 0.6328], ["Pd", "4i", 0.2801, 0, 0.9095], ["Ga", "4i", 0.3155, 0, 0.2252]], "relaxed_in": "r²SCAN", "before_relaxation": {"source": "a calculated one from the Open Quantum Materials Database", "space_group": "C2/m", "cell": {"a": 10.232, "b": 4.374, "c": 8.624, "beta": 96.84}, "sites": [["La", "2a", 0, 0, 0], ["Y", "4i", 0.3752, 0, 0.6111], ["Pd", "4i", 0.0862, 0, 0.6332], ["Pd", "4i", 0.2797, 0, 0.9085], ["Ga", "4i", 0.3207, 0, 0.224]]}}, "notes_on_the_results": {"notes": ["The formation energy is relative to double hcp La, hcp Y (ferromagnetic in r²SCAN, unlike the real metal; the moments lower that metal by about 40 meV per Y atom), fcc Pd (ferromagnetic in r²SCAN, unlike the real metal; the moments lower that metal by about 10 meV per Pd atom) and α-Ga.", "No lower state came from starting with parallel spins."]}, "run_times": {"relaxation_and_ground_state": ["The learned potential PET-MAD, first guess at the structure, which DFT may not use (9 atoms): 15 s on 4 vCPUs (AMD EPYC).", "r²SCAN single point, 2 runs (9 atoms): 14 s (200 k-points, light settings) and 22 s (60 k-points, spin-polarised) on 4 vCPUs (AMD EPYC).", "r²SCAN single point, 3 runs (9 atoms): from 9 s to 10 s (both of those: 200 k-points, spin-polarised, light settings) on 16 vCPUs (AMD EPYC), summing to 29 s.", "r²SCAN relaxation (9 atoms, 225 k-points, 6 steps): 16 s on 16 vCPUs (AMD EPYC).", "r²SCAN single point with band energies (9 atoms, 240 k-points, bands at 347 k-points): 19 s on 16 vCPUs (AMD EPYC).", "Together these used 20 vCPU-minutes."]}}